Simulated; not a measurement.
{"formula": "C8H12N12", "space_group": "P2_1/c", "property": "band gap", "method": {"name": "HSE06, without phonons or spin–orbit coupling, but for the values that name the coupling", "program": "dft", "known_error": ""}, "notes": ["Coordinates of k are in the reciprocal axes of the conventional cell."], "values": {"band_gap_eV": 3.24, "gap_type": "direct", "valence_top_at": "Γ", "conduction_bottom_at": "Γ", "least_direct_gap_eV": 3.24, "band_gap_with_spin_orbit_eV": 3.24}, "structure": {"cell": {"a": 8.57, "b": 7.904, "c": 9.912, "beta": 115.56}, "sites": [["C", "4e", 0.0546, 0.1762, 0.428], ["C", "4e", 0.3, 0.6172, 0.7449], ["C", "4e", 0.3235, 0.7312, 0.8718], ["C", "4e", 0.4514, 0.5282, 0.7438], ["H", "4e", 0.2402, 0.6903, 0.9237], ["H", "4e", 0.2849, 0.6396, 0.3322], ["H", "4e", 0.4127, 0.0544, 0.1468], ["H", "4e", 0.4576, 0.7316, 0.955], ["H", "4e", 0.4535, 0.1201, 0.7573], ["H", "4e", 0.5163, 0.0438, 0.3474], ["N", "4e", 0.0137, 0.6725, 0.6335], ["N", "4e", 0.0352, 0.5716, 0.0208], ["N", "4e", 0.0944, 0.0964, 0.8231], ["N", "4e", 0.1546, 0.5883, 0.6314], ["N", "4e", 0.2061, 0.1596, 0.4217], ["N", "4e", 0.226, 0.2001, 0.8568]], "relaxed_in": "r²SCAN+rVV10", "starting_structure": "a measured one from the Crystallography Open Database"}, "ground_state": {"method": "r²SCAN+rVV10", "program": "dft", "energy_above_hull_meV_per_atom": 395, "band_gap_eV": 2.16, "magnetic_order": "none"}, "notes_on_the_results": {"notes": ["The conduction bands are as low at the zone-boundary point k = (0.5, 0, 0), to within 0.01 eV.", "Spin–orbit coupling doesn't change the gap in r²SCAN on this structure, and so is taken not to change HSE06's.", "The remaining notes are on the crystal's structure and ground state.", "Its volume ends 5% smaller than in the measured structure from which it began. The calculation leaves out thermal and zero-point expansion."]}, "run_times": {"this_property": ["HSE06 single point with band energies (64 atoms, 20 k-points, bands at 7 k-points): 26 s on 32 vCPUs (AMD EPYC).", "r²SCAN single point, 2 runs (64 atoms): 7 s (16 k-points) and 16 s (72 k-points) on 16 vCPUs (AMD EPYC).", "r²SCAN single point with band energies, 2 runs (64 atoms, 16 k-points): 10 s (bands at 20 k-points) and 18 s (bands at 56 k-points) on 16 vCPUs (AMD EPYC).", "r²SCAN+SOC single point with band energies (64 atoms, 16 k-points, with a search for the band edges over many further k-points): 21 s on 16 vCPUs (AMD EPYC).", "Together these used 33 vCPU-minutes.", "Of these, the runs added for a study of the band edges with spin–orbit coupling (methods run: r²SCAN, r²SCAN+SOC) used 19 vCPU-minutes.", "A calculation may also rest on runs that weren't added for it."]}}